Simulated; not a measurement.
{"material": "amorphous SiO₂/largely crystalline HfO₂ with an oxide layer of 50% Ti and 50% U", "family": "dipole layers between amorphous silica and largely crystalline hafnia", "design": {"dopant": "U", "codopant": "Ti", "share": 50}, "added_cations_1e14_per_cm2": {"Ti": 3.63, "U": 3.63}, "method": "Learned potentials made this structure. NEP89 quenched the two films, and PET-MAD relaxed them, and then, with every mass set to 25 u, melted the middle of the stack at 5000 K, held it at 3200 K for 4.5 ps, cooled it to 1400 K in 9 ps and then to 100 K, and relaxed it. r²SCAN at 500 eV (PAW, Γ point, dipole correction) then relaxed it for up to 12 steps, towards 0.12 eV/Å. Atoms tagged 0 stayed where the potentials put them, and those tagged 2 moved as one body. The undoped stacks' and crystalline oxides' values were calculated beforehand in the DFT code, with the same PAW files. A threshold shift is the vacuum step of a blank, which is the same stack with a layer of HfO₂, less this stack's.", "check_against_measurements": "This method missed its check: for six elements, differences between mean shifts were 0.32 V off, where 0.25 was allowed and predicting no change gives 0.44. That supports a large change's direction, and not its size. The other quantities are unchecked. Measured with Ti alone, in other stacks: about +0.25 V for 1 nm of its oxide (Maeng et al., Applied Physics Letters 96, 082905, 2010). No measured shift was compared for U.", "limits": "There is no silicon channel, gate metal or fixed charge, and the layer was put at the interface by hand. The potentials have no explicit long-range electrostatics. PET-MAD's energies favour large dipoles more than r²SCAN's do, so it probably exaggerates differences between layers. The slab's free faces can set its gap. The melt's height is fixed by an assumed volume for each oxide, which the added thickness mostly repeats.", "note": "This is one small glass. Its step scatters from glass to glass by 0.6 to 1.2 V, depending on the layer, so only the mean of many is a prediction. A state's shares are as the DFT code divides it among the atoms, and another division would give other shares.", "zero_of_the_shifts": "The blank only adds HfO₂ to HfO₂, which should shift nothing, yet its vacuum step lies 0.26 ± 0.05 V from that of the stack with no layer, for an unknown cause. So the zero of these shifts is unsure by about that much, and those from the blank were mostly more negative than the measured ones. This layer's mean shift is negative from the blank and positive from the stack with no layer, so the calculation doesn't show which way it moves a threshold.", "threshold_shift_of_all_cells_V": {"mean": -0.193, "standard_error": 0.068, "cells": 116, "mean_from_the_stack_with_no_layer": 0.072}, "r2SCAN": {"vacuum_step_hafnia_less_silica_eV": -1.944, "slab_gap_eV": 1.753, "highest_filled_state_shares": {"Si": 0.0, "O": 0.95, "Hf": 0.04, "Ti": 0.0, "U": 0.01}, "lowest_empty_state_shares": {"Si": 0.0, "O": 0.11, "Hf": 0.01, "Ti": 0.0, "U": 0.88}, "threshold_shift_V": -0.458, "largest_force_left_eV_per_angstrom": 0.083, "dopants": {"Ti": {"effective_coordination_number": 4.22, "oxygen_bond_angstrom": 1.855, "share_of_its_oxygens_on_Si": 0.18, "share_of_its_oxygens_on_Hf": 0.65}, "U": {"effective_coordination_number": 5.06, "oxygen_bond_angstrom": 2.06, "share_of_its_oxygens_on_Si": 0.29, "share_of_its_oxygens_on_Hf": 0.62}}, "Si_O_Si_bridges": 43, "oxygens_on_one_Si": 10, "O_O_bonds": 0}, "structure_from_the_learned_potentials": {"cell_angstrom": [10.5, 10.5, 30.0], "elements": "Si O O O O O Si Si Si O O Si O O O O Si O Si O O Si Si O O O Si O O Si O O Si Si O Si O Si O O Si Si Si O O O O O Si O O O O O O O O O Si O O O Si O Si O Si O O O Si O Hf Hf Hf O O O O O O O O O O O O Hf Hf Hf O O Hf Hf Hf O Hf Hf O Hf Hf O O O O O Hf O O O Hf Hf O Hf O O O Hf O Hf O O O O O O O O Hf O O O O O O Hf Hf Hf O Hf O O O O Ti U Ti O O O O O O U O O O O Ti O O O O Ti O O O O O U U O", "tags": "1110001011101001010110000001010001111000110010010101001010110110100101012222112221122111111211222121212111221111211122122111122222122121222111221111111111111111111111111111", "positions_angstrom": [[0.464, 7.118, 12.369], [8.933, 5.348, 10.041], [6.157, 1.19, 10.537], [1.648, 9.165, 5.781], [3.771, 7.743, 5.403], [7.476, 1.032, 6.044], [3.691, 3.458, 12.683], [8.667, 5.42, 8.457], [3.625, 1.232, 14.704], [3.199, 2.087, 13.408], [7.329, 3.425, 10.44], [5.131, 8.196, 6.19], [0.599, 1.426, 15.41], [7.151, 5.95, 8.337], [3.136, 3.356, 7.346], [1.69, 7.479, 13.354], [9.757, 3.975, 6.435], [3.063, 10.218, 14.517], [4.71, 3.02, 7.318], [4.832, 3.285, 11.508], [1.775, 4.335, 9.515], [0.182, 9.459, 6.397], [2.316, 7.725, 6.099], [6.136, 0.165, 8.066], [9.752, 8.157, 6.06], [8.655, 4.036, 7.623], [6.038, 0.501, 6.506], [0.035, 8.346, 11.406], [9.465, 2.635, 5.629], [1.114, 4.332, 11.008], [4.958, 1.707, 6.38], [1.26, 6.576, 5.68], [10.224, 6.617, 6.244], [3.605, 9.089, 10.869], [4.216, 4.462, 13.856], [5.843, 2.752, 10.349], [7.204, 7.726, 12.364], [5.891, 5.716, 7.348], [1.317, 1.88, 8.648], [0.708, 3.971, 7.152], [5.775, 10.438, 9.604], [8.7, 4.094, 11.062], [0.189, 0.71, 8.806], [9.818, 6.382, 7.816], [1.211, 0.844, 18.406], [0.458, 9.828, 7.973], [9.933, 0.17, 5.681], [5.645, 9.092, 15.057], [9.016, 1.282, 6.397], [2.302, 3.89, 11.982], [6.062, 6.858, 6.174], [0.044, 0.302, 10.36], [9.345, 1.273, 8.018], [4.539, 5.926, 8.24], [3.49, 7.669, 10.059], [2.402, 7.455, 7.709], [4.685, 8.818, 12.07], [9.585, 5.311, 5.506], [0.619, 9.862, 11.562], [0.531, 8.859, 15.553], [4.741, 8.423, 7.761], [2.233, 9.694, 11.416], [8.128, 7.481, 13.652], [5.104, 2.772, 8.862], [6.311, 9.01, 11.926], [5.697, 9.625, 5.684], [1.774, 3.389, 8.217], [0.743, 5.83, 11.477], [5.662, 4.224, 6.748], [2.516, 1.87, 20.9], [3.788, 7.325, 8.516], [6.581, 9.221, 10.329], [4.394, 4.481, 24.157], [7.895, 9.734, 24.175], [6.144, 1.817, 23.06], [7.894, 0.702, 22.783], [9.113, 10.185, 16.418], [2.85, 9.049, 17.062], [6.146, 8.44, 24.545], [4.396, 3.228, 22.572], [7.898, 8.483, 22.59], [5.247, 1.296, 14.663], [7.752, 2.154, 18.81], [6.142, 5.629, 24.59], [6.141, 0.383, 24.596], [2.616, 7.255, 20.978], [9.614, 7.157, 20.983], [5.984, 5.601, 18.44], [4.259, 8.302, 20.447], [9.341, 5.992, 18.477], [7.396, 10.119, 19.884], [4.394, 0.701, 22.775], [2.383, 8.46, 14.939], [1.168, 4.27, 20.084], [4.394, 9.736, 24.172], [0.894, 0.702, 22.776], [0.894, 4.483, 24.163], [7.903, 3.226, 20.446], [4.397, 8.481, 22.589], [6.343, 0.611, 18.582], [7.893, 4.481, 24.161], [3.736, 7.055, 15.563], [2.644, 0.386, 24.593], [4.858, 4.66, 17.066], [4.718, 9.835, 19.279], [10.03, 8.093, 18.343], [2.646, 7.071, 23.07], [9.641, 3.189, 24.536], [8.396, 8.704, 14.662], [0.182, 4.086, 14.519], [4.393, 3.058, 20.462], [0.824, 8.0, 20.218], [9.647, 8.442, 24.546], [7.993, 8.402, 20.476], [9.731, 1.948, 20.921], [2.98, 1.854, 16.121], [7.895, 5.957, 22.777], [9.644, 1.82, 23.064], [6.108, 7.622, 20.999], [9.646, 7.072, 23.071], [2.646, 5.63, 24.59], [2.211, 9.592, 19.989], [10.06, 9.636, 20.516], [9.704, 3.42, 16.784], [6.168, 1.984, 20.985], [2.646, 3.19, 24.528], [0.89, 3.229, 22.579], [9.646, 0.385, 24.597], [2.644, 1.818, 23.059], [7.894, 3.23, 22.575], [6.26, 6.838, 16.728], [9.644, 5.63, 24.591], [0.896, 5.954, 22.776], [9.419, 6.429, 16.444], [0.895, 8.48, 22.589], [1.198, 3.106, 16.404], [0.894, 9.736, 24.171], [6.145, 7.072, 23.069], [6.143, 3.188, 24.53], [0.76, 0.68, 20.424], [4.484, 1.895, 18.798], [4.748, 0.14, 16.994], [4.396, 5.954, 22.772], [2.644, 8.442, 24.543], [10.132, 0.165, 14.787], [6.965, 0.152, 14.931], [3.938, 5.155, 15.564], [6.799, 10.202, 12.892], [6.062, 4.345, 20.048], [3.091, 4.525, 20.348], [1.371, 3.402, 18.384], [6.783, 9.355, 17.444], [7.005, 1.383, 16.688], [3.092, 0.414, 17.998], [2.296, 4.675, 15.914], [7.496, 6.197, 14.445], [7.712, 4.653, 17.904], [4.185, 10.177, 9.815], [7.992, 3.015, 17.049], [10.232, 3.427, 11.003], [8.552, 1.167, 14.347], [7.49, 3.694, 15.388], [9.442, 4.454, 19.939], [9.566, 8.443, 16.578], [4.629, 7.167, 18.764], [0.826, 6.074, 19.265], [8.435, 4.375, 12.615], [7.667, 6.915, 19.069], [9.624, 6.828, 13.317], [5.125, 8.355, 16.929], [8.976, 4.839, 14.642], [0.241, 10.377, 13.037]]}, "structure_after_r2SCAN": {"cell_angstrom": [10.5, 10.5, 30.0], "elements": "Si O O O O O Si Si Si O O Si O O O O Si O Si O O Si Si O O O Si O O Si O O Si Si O Si O Si O O Si Si Si O O O O O Si O O O O O O O O O Si O O O Si O Si O Si O O O Si O Hf Hf Hf O O O O O O O O O O O O Hf Hf Hf O O Hf Hf Hf O Hf Hf O Hf Hf O O O O O Hf O O O Hf Hf O Hf O O O Hf O Hf O O O O O O O O Hf O O O O O O Hf Hf Hf O Hf O O O O Ti U Ti O O O O O O U O O O O Ti O O O O Ti O O O O O U U O", "tags": "1110001011101001010110000001010001111000110010010101001010110110100101012222112221122111111211222121212111221111211122122111122222122121222111221111111111111111111111111111", "positions_angstrom": [[0.402, 7.032, 12.238], [8.918, 5.293, 10.042], [6.135, 1.116, 10.537], [1.648, 9.165, 5.781], [3.771, 7.743, 5.403], [7.476, 1.032, 6.044], [3.707, 3.348, 12.609], [8.667, 5.42, 8.457], [3.601, 1.075, 14.544], [3.204, 1.94, 13.247], [7.378, 3.304, 10.378], [5.131, 8.196, 6.19], [0.559, 1.248, 15.361], [7.151, 5.95, 8.337], [3.136, 3.356, 7.346], [1.638, 7.374, 13.215], [9.757, 3.975, 6.435], [2.99, 10.082, 14.38], [4.71, 3.02, 7.318], [4.876, 3.239, 11.476], [1.854, 4.338, 9.496], [0.182, 9.459, 6.397], [2.316, 7.725, 6.099], [6.136, 0.165, 8.066], [9.752, 8.157, 6.06], [8.655, 4.036, 7.623], [6.038, 0.501, 6.506], [-0.014, 8.278, 11.296], [9.465, 2.635, 5.629], [1.151, 4.266, 10.954], [4.958, 1.707, 6.38], [1.26, 6.576, 5.68], [10.224, 6.617, 6.244], [3.578, 9.06, 10.85], [4.236, 4.281, 13.837], [5.87, 2.683, 10.313], [7.12, 7.554, 12.271], [5.891, 5.716, 7.348], [1.317, 1.88, 8.648], [0.708, 3.971, 7.152], [5.743, 10.386, 9.579], [8.752, 3.966, 10.967], [0.189, 0.71, 8.806], [9.818, 6.382, 7.816], [1.18, 0.571, 18.199], [0.458, 9.828, 7.973], [9.933, 0.17, 5.681], [5.565, 8.892, 14.888], [9.016, 1.282, 6.397], [2.322, 3.853, 11.96], [6.062, 6.858, 6.174], [0.022, 0.287, 10.354], [9.345, 1.273, 8.018], [4.539, 5.926, 8.24], [3.485, 7.636, 10.062], [2.402, 7.455, 7.709], [4.664, 8.796, 12.047], [9.585, 5.311, 5.506], [0.579, 9.785, 11.5], [0.512, 8.671, 15.41], [4.741, 8.423, 7.761], [2.194, 9.635, 11.397], [8.063, 7.265, 13.535], [5.104, 2.772, 8.862], [6.289, 8.881, 11.845], [5.697, 9.625, 5.684], [1.774, 3.389, 8.217], [0.722, 5.753, 11.366], [5.662, 4.224, 6.748], [2.485, 1.588, 20.676], [3.788, 7.325, 8.516], [6.529, 9.125, 10.255], [4.364, 4.186, 23.934], [7.864, 9.438, 23.952], [6.113, 1.521, 22.837], [7.864, 0.406, 22.56], [9.085, 9.939, 16.345], [2.829, 8.824, 16.897], [6.115, 8.144, 24.321], [4.364, 2.932, 22.349], [7.867, 8.187, 22.366], [5.224, 1.08, 14.504], [7.811, 1.885, 18.636], [6.111, 5.333, 24.366], [6.11, 0.087, 24.373], [2.61, 6.984, 20.761], [9.581, 6.863, 20.75], [5.986, 5.389, 18.342], [4.222, 8.061, 20.257], [9.346, 5.727, 18.324], [7.363, 9.858, 19.718], [4.364, 0.405, 22.552], [2.372, 8.302, 14.779], [1.12, 3.97, 19.954], [4.363, 9.44, 23.949], [0.863, 0.406, 22.552], [0.863, 4.187, 23.939], [7.888, 2.975, 20.254], [4.366, 8.185, 22.365], [6.31, 0.414, 18.484], [7.862, 4.185, 23.937], [3.724, 6.885, 15.4], [2.613, 0.09, 24.37], [4.854, 4.42, 17.004], [4.671, 9.602, 19.072], [10.058, 7.811, 18.166], [2.615, 6.775, 22.846], [9.61, 2.894, 24.312], [8.327, 8.464, 14.58], [0.229, 3.929, 14.38], [4.35, 2.828, 20.266], [0.811, 7.712, 20.024], [9.616, 8.146, 24.322], [7.976, 8.143, 20.273], [9.705, 1.679, 20.708], [2.968, 1.719, 15.954], [7.864, 5.661, 22.554], [9.613, 1.524, 22.841], [6.078, 7.331, 20.77], [9.615, 6.777, 22.847], [2.615, 5.334, 24.367], [2.177, 9.332, 19.801], [10.016, 9.348, 20.314], [9.67, 3.3, 16.592], [6.13, 1.677, 20.726], [2.615, 2.894, 24.304], [0.859, 2.933, 22.355], [9.614, 0.089, 24.374], [2.614, 1.523, 22.835], [7.863, 2.934, 22.352], [6.202, 6.605, 16.556], [9.613, 5.334, 24.367], [0.865, 5.658, 22.553], [9.401, 6.182, 16.287], [0.864, 8.184, 22.365], [1.194, 2.965, 16.251], [0.863, 9.44, 23.948], [6.114, 6.776, 22.845], [6.112, 2.892, 24.306], [0.713, 0.388, 20.228], [4.451, 1.677, 18.608], [4.688, -0.054, 16.802], [4.365, 5.659, 22.548], [2.614, 8.146, 24.319], [10.118, -0.026, 14.74], [6.92, -0.073, 14.84], [3.954, 4.983, 15.516], [6.882, 10.043, 12.794], [6.027, 4.099, 19.911], [3.033, 4.272, 20.192], [1.307, 3.12, 18.234], [6.719, 9.155, 17.27], [6.906, 1.203, 16.574], [3.058, 0.215, 17.813], [2.296, 4.569, 15.878], [7.469, 5.958, 14.299], [7.681, 4.394, 17.787], [4.148, 10.154, 9.798], [7.958, 2.778, 16.897], [10.291, 3.335, 10.865], [8.504, 0.963, 14.342], [7.461, 3.475, 15.245], [9.413, 4.207, 19.798], [9.559, 8.199, 16.429], [4.605, 6.942, 18.574], [0.814, 5.779, 19.103], [8.536, 4.164, 12.547], [7.663, 6.694, 18.835], [9.572, 6.681, 13.167], [5.076, 8.121, 16.772], [8.982, 4.612, 14.55], [0.168, 10.247, 12.983]]}, "run_times": ["melt and quench of 2 cells with the learned potential PET-MAD, 64 runs (172 atoms): 2,239 to 7,518 s each on 4 vCPUs (AMD EPYC, Intel Xeon).", "r²SCAN relaxation, 127 runs (172 atoms): 419 to 7,161 s each on 16 vCPUs (AMD EPYC, Intel Xeon).", "HSE06 single point, 3 runs (172 atoms): 728 to 854 s each on 16 vCPUs (AMD EPYC)."]}